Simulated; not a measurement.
{"formula": "SiC", "crystal": "3C-SiC", "space_group": "F-43m", "property": "how much a point defect lowers the lattice thermal conductivity", "of": {"defect": "Be on C's site", "site": "4c (0.25, 0.25, 0.25)", "charge": 4, "unpaired_electrons": 0, "guest's_distance_from_that_site_in_r²SCAN_Å": 1.87, "masses_amu": {"Be": 9.0, "C": 12.0}, "1e20_per_cm3_as_percent_of_the_atoms": 0.1}, "series": ["Defects on C's site in 3C-SiC, at a charge of +4, as scatterers of heat", "Be on C's site in 3C-SiC, at each charge, as a scatterer of heat", "Be on C's site in different crystals, at a charge of +4, as a scatterer of heat"], "method": {"programs": "VASP 6.6.1 for the forces, phono3py 4.13 for three-phonon scattering and the Boltzmann equation, FourPhonon 1.3 for four-phonon scattering, and our own scripts for the sum over the three lowest branches, isotope scattering (by Tamura's formula), relaxations, force constants and T-matrix", "steps": ["The defect's spin and starting structure were taken from a separate search of ours in VASP, among several structures. By that search's energies in r²SCAN, set against HSE06's band edges, this is its stable charge for Fermi levels from 0 to 0.79 eV above the valence-band top, in a gap of 2.23 eV.", "It was relaxed in r²SCAN in supercells of 64 and 216 sites, and from r²SCAN's structure in HSE06 and in PBEsol in 64, each at that method's own lattice constants, in a uniform background charge. Since one k-point can distort a defect in the small supercell, r²SCAN relaxed it there with 4 symmetric ones, and the force that one alone then leaves was taken out of the other two methods' relaxations. Its distances and stretching constants are given for the large supercell in r²SCAN, and for the small one in the other two.", "In each of those, force constants were calculated for the guest and its first neighbours, and for any far-moved or spin-bearing atoms and their neighbours, by moves of ±0.02 Å, with symmetry used for equivalent atoms. In r²SCAN's small supercell that was done for the nearest 20 atoms, out to about the second neighbours, and every method takes the outer ones' part from there. HSE06 and PBEsol take the change from the small supercell to the large one from r²SCAN. Further out, to about 8 Å, the change in the force constants comes from the defect's strain and the pure crystal's third-order constants.", "Each phonon's rate of scattering is the T-matrix's, which holds to all orders for one defect in an endless crystal (after Mingo and others, 2010). It's averaged over the defect's orientations, multiplied by the concentration, and added to the phonon's other rates. A rate that is given for a frequency is a weighted mean over the phonons within about 12% of it, each scaled to it as the fourth power (or within about 20% and as the square, for the pure crystal's). So near a sharp resonance it can be far from the rate at that very frequency. Mass and bonds interfere, so their separate parts don't add up to the whole. A resonance here is a frequency at which one scattering channel's phase shift rises through an odd multiple of π/2, where that channel scatters as strongly as it can. It may be sharp or very broad, and is counted only if the shift goes on by at least 0.1π before it falls back. The shifts are found with the crystal's spectrum smoothed over about 0.2% of its highest frequency, so a resonance that needs a sharper feature of that spectrum, such as a flat band's edge, isn't counted. In 200 tests on coarser grids of frequencies and wavevectors, 96% gave the same result within 3%. In the others the lowest resonance moved by up to 60%, or was found on only one grid.", "The pure crystal was relaxed in each method, at 0 K and with no thermal expansion. HSE06's was relaxed in r²SCAN with the hybrid's change in the forces and stress added, as found in a supercell of 64 atoms.", "Its harmonic force constants come from moving each atom by ±0.02 Å, in r²SCAN in a supercell of 216 atoms. HSE06's and PBEsol's are those, plus the method's own difference from r²SCAN in 64 atoms. Each supercell has one k-point, away from Γ, and a cutoff of 420 eV. The dipoles' long-range part has VASP's Born charges in PBEsol, and the electronic permittivity in r²SCAN from our DFT code. It's multiplied by 1.02 in HSE06 and 0.92 in PBEsol, as fitted to their distant force constants.", "Its third- and fourth-order constants were fitted to the forces in small, randomly shaken supercells, in r²SCAN and in PBEsol. HSE06 has no fit of its own. It takes r²SCAN's, with the third order multiplied by 1.02, the ratio of the two methods' cubic forces in one shaken supercell.", "The conductivity is the lattice's alone, with three-phonon, four-phonon and natural isotope scattering, and is a mean over directions unless one is named. Relaxation times were summed over a mesh of 29,791 wavevectors, except in the three lowest branches, which our own script summed over 6,000 distinct ones that crowd towards Γ. There the three- and four-phonon rates are interpolated, with the three-phonon ones near Γ calculated on meshes two and four times as fine. For longer waves than were calculated, both are taken to fall as the square of the frequency. What the full solution of the Boltzmann equation adds to the relaxation times' result was taken from a mesh of 9,261 wavevectors, and the tunnelling between branches was added."], "known_error": "This method missed our pass mark against measurements at 300 K. For 11 impurities that give few free carriers, r²SCAN's added thermal resistivity is typically off by a factor of 1.6, either way, where the mark was 1.5. The worst three are off by 2.5 to 3, and the conductivity itself typically by 22%. Of 21 pairs of their samples that differ clearly, 15 are in the right order. A twelfth impurity gave no result. It's much worse for dopants that give free carriers. For five in Si, 3C-SiC and GaN, the measured added resistivity is typically four times r²SCAN's, and can be far more, probably because the carriers' own scattering is left out. So these values aren't those of a crystal with that many free carriers. The change in the force constants is cut off beyond the nearest atoms, in every method alike. Against r²SCAN's own forces for a frozen sound wave, on ten dopants, that put the bonds' part of the scattering off by about 10% in the middle of the acoustic band, and by a typical factor of 1.5 (2.7 at worst) at the lowest frequencies tested, either way. Against published calculations of 12 defects, r²SCAN's added resistivity is within 40% for nine. For three shallow dopants it's about two to four times smaller than theirs, which we haven't explained."}, "results": {"r²SCAN": {"mean_conductivity_at_300_K_without_free_carriers_W_per_m_K": {"pure": 477, "1e17 per cm³": 475, "1e18 per cm³": 462, "1e19 per cm³": 378, "1e20 per cm³": 205, "1e21 per cm³": 79.2}, "defects_per_cm3_that_lower_it_by": {"a tenth": 3.7e+18, "half": 6.4e+19}, "with_1e20_defects_per_cm3": {"fall_at_300_K_percent": 57, "added_thermal_resistivity_at_300_K_m_K_per_kW": 2.8, "conductivity_at_300_K_with_part_of_the_scattering_W_per_m_K": {"the change of mass alone": 474, "the change of the bonds alone": 204}, "other_conductivities_W_per_m_K": {"at 200 K": {"pure": 921, "with_defects": 313}, "at 400 K": {"pure": 317, "with_defects": 158}, "at 600 K": {"pure": 190, "with_defects": 112}, "with boundaries that limit free paths to 20 nm, at 300 K": {"pure": 37.9, "with_defects": 27.0}, "with boundaries that limit free paths to 100 nm, at 300 K": {"pure": 115, "with_defects": 54.7}, "with boundaries that limit free paths to 1000 nm, at 300 K": {"pure": 282, "with_defects": 97.0}}, "below_which_half_of_the_heat_is_carried_by_relaxation_times_at_300_K": {"frequency_THz": {"pure": 5.7}, "free_path_nm": {"pure": 470}}, "mean_scattering_rates_of_phonons_at_300_K_per_ns": {"2 THz": {"by_the_defects": 0.31, "by_their_mass_alone": 0.00073, "by_their_bonds_alone": 0.31, "in_the_pure_crystal": 1.9}, "3 THz": {"by_the_defects": 2.0, "by_their_mass_alone": 0.0038, "by_their_bonds_alone": 2.0, "in_the_pure_crystal": 9.2}, "4 THz": {"by_the_defects": 9.3, "by_their_mass_alone": 0.012, "by_their_bonds_alone": 9.5, "in_the_pure_crystal": 8.1}, "6 THz": {"by_the_defects": 250, "by_their_mass_alone": 0.069, "by_their_bonds_alone": 250, "in_the_pure_crystal": 25}, "8 THz": {"by_the_defects": 160, "by_their_mass_alone": 0.28, "by_their_bonds_alone": 160, "in_the_pure_crystal": 28}, "12 THz": {"by_the_defects": 140, "by_their_mass_alone": 0.49, "by_their_bonds_alone": 150, "in_the_pure_crystal": 100}}}, "lowest_resonance": {"frequency_THz": 6.3}, "the_guest's_neighbours": [{"to": "3 C", "distance_Å": 1.83, "stretching_constant_eV_per_Å2": 4.5}, {"to": "3 Si", "distance_Å": 2.32, "stretching_constant_eV_per_Å2": 4.8}, {"to": "3 Si", "distance_Å": 2.33, "stretching_constant_eV_per_Å2": 3.4}, {"to": "1 Si", "distance_Å": 4.03, "stretching_constant_eV_per_Å2": 1.1}], "C's_neighbours_in_the_pure_crystal": [{"to": "4 Si", "distance_Å": 1.89, "stretching_constant_eV_per_Å2": 10.0}], "principal_stiffnesses_against_moving_that_atom_alone_eV_per_Å2": {"Be": [9.1, 12.7, 12.7], "C in the pure crystal": [25.4, 25.4, 25.4]}}, "HSE06": {"mean_conductivity_at_300_K_without_free_carriers_W_per_m_K": {"pure": 517, "1e17 per cm³": 515, "1e18 per cm³": 498, "1e19 per cm³": 400, "1e20 per cm³": 210, "1e21 per cm³": 79.8}, "defects_per_cm3_that_lower_it_by": {"a tenth": 3.2e+18, "half": 5.5e+19}, "with_1e20_defects_per_cm3": {"fall_at_300_K_percent": 59, "added_thermal_resistivity_at_300_K_m_K_per_kW": 2.8, "conductivity_at_300_K_with_part_of_the_scattering_W_per_m_K": {"the change of mass alone": 513, "the change of the bonds alone": 209}, "other_conductivities_W_per_m_K": {"at 200 K": {"pure": 986, "with_defects": 316}, "at 400 K": {"pure": 344, "with_defects": 163}, "at 600 K": {"pure": 207, "with_defects": 116}, "with boundaries that limit free paths to 20 nm, at 300 K": {"pure": 39.1, "with_defects": 27.8}, "with boundaries that limit free paths to 100 nm, at 300 K": {"pure": 121, "with_defects": 56.7}, "with boundaries that limit free paths to 1000 nm, at 300 K": {"pure": 305, "with_defects": 99.9}}, "below_which_half_of_the_heat_is_carried_by_relaxation_times_at_300_K": {"frequency_THz": {"pure": 5.8}, "free_path_nm": {"pure": 510}}, "mean_scattering_rates_of_phonons_at_300_K_per_ns": {"2 THz": {"by_the_defects": 0.31, "by_their_mass_alone": 0.00073, "by_their_bonds_alone": 0.31, "in_the_pure_crystal": 1.9}, "3 THz": {"by_the_defects": 2.0, "by_their_mass_alone": 0.0038, "by_their_bonds_alone": 2.0, "in_the_pure_crystal": 8.5}, "4 THz": {"by_the_defects": 10, "by_their_mass_alone": 0.012, "by_their_bonds_alone": 10, "in_the_pure_crystal": 7.4}, "6 THz": {"by_the_defects": 280, "by_their_mass_alone": 0.069, "by_their_bonds_alone": 280, "in_the_pure_crystal": 22}, "8 THz": {"by_the_defects": 150, "by_their_mass_alone": 0.3, "by_their_bonds_alone": 150, "in_the_pure_crystal": 28}, "12 THz": {"by_the_defects": 130, "by_their_mass_alone": 0.51, "by_their_bonds_alone": 150, "in_the_pure_crystal": 91}}}, "lowest_resonance": {"frequency_THz": 6.1}, "the_guest's_neighbours": [{"to": "3 C", "distance_Å": 1.82, "stretching_constant_eV_per_Å2": 5.0}, {"to": "3 Si", "distance_Å": 2.29, "stretching_constant_eV_per_Å2": 5.1}, {"to": "3 Si", "distance_Å": 2.33, "stretching_constant_eV_per_Å2": 3.7}, {"to": "1 Si", "distance_Å": 4.03, "stretching_constant_eV_per_Å2": 1.1}], "C's_neighbours_in_the_pure_crystal": [{"to": "4 Si", "distance_Å": 1.88, "stretching_constant_eV_per_Å2": 10.5}], "principal_stiffnesses_against_moving_that_atom_alone_eV_per_Å2": {"Be": [9.6, 13.3, 13.3], "C in the pure crystal": [26.1, 26.1, 26.1]}}, "PBEsol": {"mean_conductivity_at_300_K_without_free_carriers_W_per_m_K": {"pure": 463, "1e17 per cm³": 461, "1e18 per cm³": 446, "1e19 per cm³": 359, "1e20 per cm³": 187, "1e21 per cm³": 70.4}, "defects_per_cm3_that_lower_it_by": {"a tenth": 3.3e+18, "half": 5.5e+19}, "with_1e20_defects_per_cm3": {"fall_at_300_K_percent": 60, "added_thermal_resistivity_at_300_K_m_K_per_kW": 3.2, "conductivity_at_300_K_with_part_of_the_scattering_W_per_m_K": {"the change of mass alone": 459, "the change of the bonds alone": 186}, "other_conductivities_W_per_m_K": {"at 200 K": {"pure": 892, "with_defects": 284}, "at 400 K": {"pure": 306, "with_defects": 144}, "at 600 K": {"pure": 182, "with_defects": 103}, "with boundaries that limit free paths to 20 nm, at 300 K": {"pure": 37.5, "with_defects": 26.7}, "with boundaries that limit free paths to 100 nm, at 300 K": {"pure": 113, "with_defects": 53.8}, "with boundaries that limit free paths to 1000 nm, at 300 K": {"pure": 279, "with_defects": 93.6}}, "below_which_half_of_the_heat_is_carried_by_relaxation_times_at_300_K": {"frequency_THz": {"pure": 5.5}, "free_path_nm": {"pure": 510}}, "mean_scattering_rates_of_phonons_at_300_K_per_ns": {"2 THz": {"by_the_defects": 0.39, "by_their_mass_alone": 0.00084, "by_their_bonds_alone": 0.39, "in_the_pure_crystal": 2.6}, "3 THz": {"by_the_defects": 2.6, "by_their_mass_alone": 0.0044, "by_their_bonds_alone": 2.6, "in_the_pure_crystal": 8.7}, "4 THz": {"by_the_defects": 14, "by_their_mass_alone": 0.015, "by_their_bonds_alone": 14, "in_the_pure_crystal": 7.2}, "6 THz": {"by_the_defects": 280, "by_their_mass_alone": 0.084, "by_their_bonds_alone": 280, "in_the_pure_crystal": 25}, "8 THz": {"by_the_defects": 140, "by_their_mass_alone": 0.38, "by_their_bonds_alone": 140, "in_the_pure_crystal": 32}, "12 THz": {"by_the_defects": 140, "by_their_mass_alone": 0.41, "by_their_bonds_alone": 160, "in_the_pure_crystal": 100}}}, "lowest_resonance": {"frequency_THz": 5.8}, "the_guest's_neighbours": [{"to": "3 C", "distance_Å": 1.83, "stretching_constant_eV_per_Å2": 4.8}, {"to": "3 Si", "distance_Å": 2.3, "stretching_constant_eV_per_Å2": 4.9}, {"to": "3 Si", "distance_Å": 2.34, "stretching_constant_eV_per_Å2": 3.6}, {"to": "1 Si", "distance_Å": 4.02, "stretching_constant_eV_per_Å2": 1.0}], "C's_neighbours_in_the_pure_crystal": [{"to": "4 Si", "distance_Å": 1.89, "stretching_constant_eV_per_Å2": 10.1}], "principal_stiffnesses_against_moving_that_atom_alone_eV_per_Å2": {"Be": [8.9, 12.7, 12.7], "C in the pure crystal": [24.3, 24.3, 24.3]}}}, "agreement": "At 300 K, 1e20 of these defects per cm³ lower the mean conductivity by 57% in r²SCAN, 59% in HSE06 and 60% in PBEsol. So the methods agree closely on the added resistivity, whose largest value is 1.14 times the smallest. Beside that of the C that it replaces, the guest's mean stiffness is 55% lower in r²SCAN, 54% lower in HSE06 and 53% lower in PBEsol. In every method the change of the bonds alone scatters more than that of mass. The lowest resonance is at 6.3 THz in r²SCAN, 6.1 THz in HSE06 and 5.8 THz in PBEsol.", "structure": {"host": {"cell_in_Å": {"r²SCAN": {"a": 4.354}, "HSE06": {"a": 4.344}, "PBEsol": {"a": 4.358}}, "sites_in_r²SCAN": [["Si", "4a", 0.0, 0.0, 0.0], ["C", "4c", 0.25, 0.25, 0.25]], "starting_structure": "a measured one from the Crystallography Open Database"}, "the_guest's_place_in_r²SCAN_as_fractions_of_the_cell": [0.497, 0.497, 0.498], "nearby_atoms_in_r²SCAN_in_Å_from_the_guest_with_x_along_a_and_y_in_the_plane_of_a_and_b": [["Be", 0.0, 0.0, 0.0], ["C", 1.07, 1.07, -1.04], ["C", 1.07, -1.03, 1.07], ["C", -1.03, 1.07, 1.07], ["Si", 0.01, 0.01, 2.31], ["Si", 2.32, 0.01, 0.01], ["Si", 0.01, 2.32, 0.01], ["Si", 0.1, -2.33, 0.1], ["Si", -2.33, 0.1, 0.1], ["Si", 0.11, 0.11, -2.33]]}, "notes": {"on all the methods": ["These values are for this defect alone, spread at random, with no clusters or precipitates. The higher concentrations may be far more than the crystal can dissolve.", "A charged defect comes with free carriers or with other defects that balance its charge, and their own scattering is left out, as is any heat that carriers conduct. For a shallow dopant, the free carriers can scatter more than the dopant does.", "The charge's pull on the ions is included only within the supercell. In 16 tests in r²SCAN, carrying it on to 11 Å by Coulomb's law typically raised the added resistivity by about 10% (from −4 to +21%), so it's probably a little low here, unless other charges screen that pull. The rates at the lowest frequencies typically rose by half, and at most nearly threefold, while some others fell. In 56 more tests it moved the lowest resonance by over 10% in about a tenth, and at most by a factor of two.", "In r²SCAN the guest has moved 1.9 Å off the site of the C that it replaces, so it isn't a plain substitution, and is more like an interstitial beside a vacancy.", "Spin–orbit coupling is left out.", "In r²SCAN, the added resistivity at 1e20 per cm³ changes by 5.2% without the finest mesh of wavevectors, by relaxation times, and by 3.7% if the second neighbours' own force constants come from the strain alone.", "In the small supercell, one k-point leaves a force of up to 0.16 eV/Å in r²SCAN on the structure that was relaxed with several. So the defect feels its periodic images strongly there, and the other methods' differences from r²SCAN are less sure.", "The pure crystal's own force constants and scattering rates were calculated once beforehand, in 93 core-hours, which the runs below leave out.", "VASP prints its BRMIX warning once in a charged cell's first, rough run, since that starts from neutral atoms' density. That one is harmless."]}, "run_times": ["r²SCAN relaxation in VASP, 2 runs (64 to 216 atoms): 341 to 638 s each on 32 vCPUs (AMD EPYC, Intel Xeon).", "r²SCAN relaxation in VASP (64 atoms): 51 s on 16 vCPUs (AMD EPYC).", "r²SCAN force constants in VASP (64 atoms): 757 s on 16 vCPUs (AMD EPYC).", "the change in the force constants, and the supercell's stability, 4 runs: 1 to 2 s each on 4 vCPUs (AMD EPYC, Intel Xeon).", "r²SCAN force constants in VASP, 4 runs (216 atoms): 947 to 1,340 s each on 32 vCPUs (AMD EPYC).", "the T-matrix, and the Boltzmann equation in phono3py, 3 runs: 281 to 449 s each on 16 vCPUs (AMD EPYC, Intel Xeon).", "the scattering's phase shifts, for any resonances, 3 runs: 76 to 95 s each on 16 vCPUs (AMD EPYC, Intel Xeon).", "HSE06 relaxation in VASP (64 atoms): 182 s on 16 vCPUs (AMD EPYC).", "HSE06 force constants in VASP (64 atoms): 842 s on 16 vCPUs (AMD EPYC).", "PBEsol relaxation in VASP (64 atoms): 47 s on 16 vCPUs (AMD EPYC).", "PBEsol force constants in VASP (64 atoms): 256 s on 16 vCPUs (AMD EPYC)."]}